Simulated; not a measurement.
{"formula": "Ba3GaN3", "space_group": "P6_3/m", "property": "shifts of the vibrations at Γ with pressure", "method": {"name": "harmonic modes at Γ, from force constants by perturbation theory in r²SCAN, in cells with 2% less and more volume, with the shape and atoms relaxed", "program": "The DFT code, with our own scripts for the modes and their slopes", "known_error": "In our tests on 14 insulators without moments, half of 62 measured slopes, all under 10 cm⁻¹ per GPa, were met within 0.4, and nine in ten within 1.1."}, "notes": ["A Grüneisen parameter is −d ln ν/d ln V, and a slope is that times the frequency over the bulk modulus, both at zero pressure and 0 K.", "In our tests, two codes' Grüneisen parameters differed by up to 0.15 for lines above 170 cm⁻¹, and mostly by up to 0.4 for those from 90 to 150, and none under 90 was compared. For a line near 90 cm⁻¹ that pressure softens fast, they were −5.9 and −4.4.", "Polar modes are taken at their transverse frequencies."], "values": {"highest_mode_slope_cm-1_per_GPa": 6.2, "highest_mode_gruneisen_parameter": 0.47, "least_gruneisen_parameter_of_modes_from_50_cm-1": -0.7, "modes": [{"frequency_cm-1": 67, "symmetry": "Bu", "allowed_in": "neither Raman nor infrared", "gruneisen_parameter": 1.6, "slope_cm-1_per_GPa": 2.5, "kinetic_energy_and_motion": "Ba 96%"}, {"frequency_cm-1": 72, "symmetry": "E2g", "allowed_in": "Raman", "gruneisen_parameter": -0.7, "slope_cm-1_per_GPa": -1.2, "kinetic_energy_and_motion": "Ba 89%"}, {"frequency_cm-1": 84, "symmetry": "E1g", "allowed_in": "Raman", "gruneisen_parameter": 0.6, "slope_cm-1_per_GPa": 1.1, "kinetic_energy_and_motion": "Ba 99%"}, {"frequency_cm-1": 85, "symmetry": "E2u", "allowed_in": "neither Raman nor infrared", "gruneisen_parameter": 0.8, "slope_cm-1_per_GPa": 1.5, "kinetic_energy_and_motion": "Ba 96%"}, {"frequency_cm-1": 96, "symmetry": "E2g", "allowed_in": "Raman", "gruneisen_parameter": 0.5, "slope_cm-1_per_GPa": 1.0, "kinetic_energy_and_motion": "Ba 75%, Ga 20%"}, {"frequency_cm-1": 96, "symmetry": "Ag", "allowed_in": "Raman", "gruneisen_parameter": 0.6, "slope_cm-1_per_GPa": 1.4, "kinetic_energy_and_motion": "Ba 97%"}, {"frequency_cm-1": 102, "symmetry": "E1u", "allowed_in": "infrared", "gruneisen_parameter": 0.9, "slope_cm-1_per_GPa": 2.1, "kinetic_energy_and_motion": "Ba 92%"}, {"frequency_cm-1": 105, "symmetry": "Bg", "allowed_in": "neither Raman nor infrared", "gruneisen_parameter": -0.2, "slope_cm-1_per_GPa": -0.5, "kinetic_energy_and_motion": "Ga 52%, Ba 42%"}, {"frequency_cm-1": 111, "symmetry": "Ag", "allowed_in": "Raman", "gruneisen_parameter": 0.9, "slope_cm-1_per_GPa": 2.3, "kinetic_energy_and_motion": "Ba 99%"}, {"frequency_cm-1": 112, "symmetry": "Au", "allowed_in": "infrared", "gruneisen_parameter": 1.3, "slope_cm-1_per_GPa": 3.3, "kinetic_energy_and_motion": "Ga 58%, Ba 21%, N 21%; shifts GaN₃ groups"}, {"frequency_cm-1": 123, "symmetry": "Bg", "allowed_in": "neither Raman nor infrared", "gruneisen_parameter": 2.3, "slope_cm-1_per_GPa": 6.5, "kinetic_energy_and_motion": "Ba 55%, Ga 29%, N 16%"}, {"frequency_cm-1": 124, "symmetry": "Bu", "allowed_in": "neither Raman nor infrared", "gruneisen_parameter": 0.2, "slope_cm-1_per_GPa": 0.6, "kinetic_energy_and_motion": "Ba 96%"}, {"frequency_cm-1": 159, "symmetry": "E2u", "allowed_in": "neither Raman nor infrared", "gruneisen_parameter": 0.9, "slope_cm-1_per_GPa": 3.5, "kinetic_energy_and_motion": "N 96%; turns GaN₃ groups"}, {"frequency_cm-1": 163, "symmetry": "E2g", "allowed_in": "Raman", "gruneisen_parameter": 1.2, "slope_cm-1_per_GPa": 4.7, "kinetic_energy_and_motion": "Ga 45%, Ba 35%, N 21%; shifts GaN₃ groups"}, {"frequency_cm-1": 169, "symmetry": "E1u", "allowed_in": "infrared", "gruneisen_parameter": 0.9, "slope_cm-1_per_GPa": 3.4, "kinetic_energy_and_motion": "Ga 49%, Ba 29%, N 23%; shifts GaN₃ groups"}, {"frequency_cm-1": 194, "symmetry": "E1g", "allowed_in": "Raman", "gruneisen_parameter": 1.01, "slope_cm-1_per_GPa": 4.5, "kinetic_energy_and_motion": "N 99%; turns GaN₃ groups"}, {"frequency_cm-1": 237, "symmetry": "Bu", "allowed_in": "neither Raman nor infrared", "gruneisen_parameter": 0.98, "slope_cm-1_per_GPa": 5.4, "kinetic_energy_and_motion": "N 93%; turns GaN₃ groups"}, {"frequency_cm-1": 247, "symmetry": "Au", "allowed_in": "infrared", "gruneisen_parameter": 0.4, "slope_cm-1_per_GPa": 2.3, "kinetic_energy_and_motion": "N 71%, Ga 28%; bends GaN₃ groups"}, {"frequency_cm-1": 263, "symmetry": "Ag", "allowed_in": "Raman", "gruneisen_parameter": 1.18, "slope_cm-1_per_GPa": 7.2, "kinetic_energy_and_motion": "N 96%; turns GaN₃ groups"}, {"frequency_cm-1": 271, "symmetry": "Bg", "allowed_in": "neither Raman nor infrared", "gruneisen_parameter": 0.47, "slope_cm-1_per_GPa": 2.9, "kinetic_energy_and_motion": "N 78%, Ga 19%; bends GaN₃ groups"}, {"frequency_cm-1": 361, "symmetry": "E1u", "allowed_in": "infrared", "gruneisen_parameter": 0.49, "slope_cm-1_per_GPa": 4.1, "kinetic_energy_and_motion": "N 84%, Ga 15%; bends GaN₃ groups"}, {"frequency_cm-1": 387, "symmetry": "E2g", "allowed_in": "Raman", "gruneisen_parameter": 0.46, "slope_cm-1_per_GPa": 4.1, "kinetic_energy_and_motion": "N 88%; bends GaN₃ groups"}, {"frequency_cm-1": 533, "symmetry": "E2g", "allowed_in": "Raman", "gruneisen_parameter": 0.48, "slope_cm-1_per_GPa": 5.9, "kinetic_energy_and_motion": "N 81%, Ga 18%; stretches Ga–N antisymmetrically"}, {"frequency_cm-1": 547, "symmetry": "E1u", "allowed_in": "infrared", "gruneisen_parameter": 0.51, "slope_cm-1_per_GPa": 6.5, "kinetic_energy_and_motion": "N 84%, Ga 16%; stretches Ga–N antisymmetrically"}, {"frequency_cm-1": 574, "symmetry": "Ag", "allowed_in": "Raman", "gruneisen_parameter": 0.48, "slope_cm-1_per_GPa": 6.4, "kinetic_energy_and_motion": "N 100%; stretches Ga–N symmetrically"}, {"frequency_cm-1": 575, "symmetry": "Bu", "allowed_in": "neither Raman nor infrared", "gruneisen_parameter": 0.47, "slope_cm-1_per_GPa": 6.2, "kinetic_energy_and_motion": "N 100%; stretches Ga–N symmetrically"}], "bulk_modulus_GPa": 43, "percent_change_of_axes_for_1_percent_of_volume": {"a": 0.45, "c": 0.11}}, "structure": {"cell": {"a": 8.013, "c": 5.764}, "sites": [["Ba", "6h", 0.3615, 0.0691, 0.25], ["Ga", "2c", "1/3", "2/3", 0.25], ["N", "6h", 0.1085, 0.6914, 0.25]], "relaxed_in": "r²SCAN", "starting_structure": "a calculated one from the Materials Project"}, "ground_state": {"method": "r²SCAN", "program": "dft", "energy_above_hull_meV_per_atom": 0, "magnetic_order": "none"}, "notes_on_the_results": {"notes": ["A separate calculation of its harmonic spectrum, by frozen waves, found no imaginary mode at its own wavevectors.", "The remaining notes are on the crystal's structure and ground state.", "At its size, the gap in r²SCAN is typically 20 to 40% too narrow, by our tests, and can be under half the real one."]}, "run_times": {"this_property": ["r²SCAN relaxation in a fixed cell, 7 runs (14 atoms, 175 k-points): from 7 s (1 step) to 12 s (3 steps) on 16 vCPUs (AMD EPYC), summing to 67 s.", "r²SCAN DFPT Γ-point phonons with their ground state, 3 runs (14 atoms, 175 k-points): 24 to 81 s each on 16 vCPUs, summing to 2.2 min.", "Together these used 53 vCPU-minutes."]}}